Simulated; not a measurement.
{"formula": "HfFe2", "space_group": "Fd-3m", "property": "surface energy and work function", "of": {"face": "(1 1 0)", "terminations": ["half a plane of Fe, with HfFe at 1.24 Å beneath it as cut", "half a plane of Fe, with HfFe at 1.24 Å beneath it as cut"]}, "method": {"name": "r²SCAN on a slab", "program": "dft", "known_error": "In our r²SCAN tests on four faces of Fe and Ni, work functions were 0.25 to 1.0 eV too low, and Fe's mean surface energy matched measurement; other magnets' are untested."}, "notes": ["Those differ slightly, which adds to the error of any difference between the runs, and can by itself fail a check.", "The slab was started in the crystal's magnetic order, and no other was tried at the face.", "The surface stress is rough: in our test on one face of a metal, it went from 0.8 to 1.9 N/m with the mesh and the thickness.", "The moments are sizes, for each element's outermost atoms, however deep those lie. Each is within a sphere whose radius is about 0.4 of its atom's shortest bond, so a change in that bond at the face changes the value by that alone.", "The cut leaves half of one plane on each side, and a face that ends in a whole plane can have very different values.", "The cut breaks 40.1 Hf–Fe (2.91 Å), 17.2 Fe–Fe (2.49 Å) and 5.7 Hf–Hf (3.04 Å) bonds per nm², for the two new faces together.", "The slab's two sides end in the same planes, but their atoms may lie differently, so its energy and stress are their means, and any pair of numbers has one for each.", "The slab is bare and stoichiometric. A learned potential (PET-OMat) chose its cut and starting positions, from which r²SCAN relaxed it, with its middle held. A reconstruction may have been missed, and no other thickness was tried.", "The values leave out spin–orbit coupling.", "The remaining notes are on the crystal's structure and ground state.", "r²SCAN can give a metal moments that are too large, or that the real one lacks, and can choose the wrong order."], "structure": {"origin_choice": 2, "cell": {"a": 7.031}, "sites": [["Hf", "8a", 0.125, 0.125, 0.125], ["Fe", "16d", 0.5, 0.5, 0.5]], "relaxed_in": "r²SCAN", "starting_structure": "a calculated one from the Materials Project", "slab": {"atoms": 60, "thickness_A": 12.4, "surface_cell": {"a": 4.97, "b": 14.06, "gamma": 90.0}}}, "values": {"mean_surface_energy_J_per_m2": 2.7, "work_function_eV": [3.88, 4.01], "mean_tensile_surface_stress_averaged_over_directions_N_per_m": 1.5, "outer_atoms_move_out_from_slab_middle_A": [{"Fe": -0.12}, {"Fe": -0.12}], "moment_within_spheres_of_topmost_atoms_μB": [{"Fe": 2.88, "Hf": 0.58}, {"Fe": 2.91, "Hf": 0.55}], "their_moment_within_spheres_in_the_crystal_μB": [{"Fe": 2.46, "Hf": 0.57}, {"Fe": 2.46, "Hf": 0.57}]}, "ground_state": {"method": "r²SCAN", "program": "dft", "energy_above_hull_meV_per_atom": 0, "magnetic_order": "ferrimagnetic"}, "notes_on_the_results": {"notes": ["Another cut of this face gives 2.71 J/m², as the mean of its two sides.", "Another cut of this face gives 2.72 J/m²."]}, "run_times": {"this_property": ["The learned potential PET-OMat, first guess at the structure, which DFT may not use (6 atoms): 7 s on 4 vCPUs (Intel Xeon).", "The learned potential PET-OMat, screening and relaxations of candidate slabs, 4 runs (at most 96 atoms): from 31 s (1 face) to 1.9 min (7 faces) on 16 vCPUs, summing to 4.5 min.", "r²SCAN relaxation in a fixed cell, 6 runs (spin-polarised, cell with vacuum): from 45 s (18 atoms, 64 k-points, 4 steps) to 4.6 min (36 atoms, 40 k-points, 5 steps) on 16 vCPUs (AMD EPYC), summing to 16 min.", "r²SCAN single point, 10 runs (spin-polarised): from 59 s (18 atoms, 121 k-points, cell with vacuum) to 12 min (60 atoms, 44 k-points, cell with vacuum) on 16 vCPUs, summing to 37 min.", "r²SCAN single point, 3 runs (6 atoms, spin-polarised): from 2.1 min (2,299 k-points) to 3.7 min (2,376 k-points) on 4 vCPUs (AMD EPYC), summing to 8.0 min.", "r²SCAN relaxation in a fixed cell (60 atoms, 24 k-points, spin-polarised, cell with vacuum, 7 steps): 1.9 h on 16 vCPUs (AMD EPYC).", "Together these used 47 vCPU-hours.", "These runs were for 7 cuts of its faces together."]}}